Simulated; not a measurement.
{"material": "amorphous SiO₂/largely crystalline HfO₂ with an oxide layer of 75% Dy and 25% Tl", "family": "dipole layers between amorphous silica and largely crystalline hafnia", "design": {"dopant": "Tl", "codopant": "Dy", "share": 75}, "added_cations_1e14_per_cm2": {"Dy": 5.44, "Tl": 1.81}, "method": "Learned potentials made this structure. NEP89 quenched the two films, and PET-MAD relaxed them, and then, with every mass set to 25 u, melted the middle of the stack at 5000 K, held it at 3200 K for 4.5 ps, cooled it to 1400 K in 9 ps and then to 100 K, and relaxed it. r²SCAN in our DFT code at 500 eV (PAW, Γ point, dipole correction) then relaxed it for up to 12 steps, towards 0.12 eV/Å. Atoms tagged 0 stayed where the potentials put them, and those tagged 2 moved as one body. The undoped stacks' and crystalline oxides' values were calculated beforehand in our DFT code, with the same PAW files. A threshold shift is the vacuum step of a blank, which is the same stack with a layer of HfO₂, less this stack's. The learned potential is poor for open 4f shells, so it melted Y in place of Dy, and only the DFT relaxation tells the two apart. There Dy is trivalent, with its 4f electrons held in the core, so their levels are left out of the gap.", "check_against_measurements": "This method missed its check: for six elements, differences between mean shifts were 0.32 V off, where 0.25 was allowed and predicting no change gives 0.44. That supports a large change's direction, and not its size. The other quantities are unchecked. Measured with Dy alone, in other stacks: about −0.25 V from a 1 nm cap, of which an unknown share reached the interface (Van Elshocht et al., Journal of Vacuum Science and Technology B 27, 209, 2009). No measured shift was compared for Tl.", "limits": "There is no silicon channel, gate metal or fixed charge, and the layer was put at the interface by hand. The potentials have no explicit long-range electrostatics. PET-MAD's energies favour large dipoles more than r²SCAN's do, so it probably exaggerates differences between layers. The slab's free faces can set its gap. The melt's height is fixed by an assumed volume for each oxide, which the added thickness mostly repeats.", "note": "This is one small glass. Its step scatters from glass to glass by 0.6 to 1.2 V, depending on the layer, so only the mean of many is a prediction. A state's shares are as our DFT code divides it among the atoms, and another division would give other shares.", "caution": "Some of these results are doubtful; see the notes after them.", "zero_of_the_shifts": "The blank only adds HfO₂ to HfO₂, which should shift nothing, yet its vacuum step lies 0.26 ± 0.05 V from that of the stack with no layer, for an unknown cause. So the zero of these shifts is unsure by about that much, and those from the blank were mostly more negative than the measured ones.", "threshold_shift_of_all_cells_V": {"mean": -0.504, "standard_error": 0.078, "cells": 124, "mean_from_the_stack_with_no_layer": -0.222}, "r2SCAN": {"vacuum_step_hafnia_less_silica_eV": -1.151, "slab_gap_eV": 4.216, "highest_filled_state_shares": {"O": 0.8, "Si": 0.0, "Hf": 0.03, "Dy": 0.02, "Tl": 0.16}, "lowest_empty_state_shares": {"O": 0.38, "Si": 0.0, "Hf": 0.61, "Dy": 0.0, "Tl": 0.0}, "threshold_shift_V": -0.437, "largest_force_left_eV_per_angstrom": 0.085, "dopants": {"Dy": {"effective_coordination_number": 5.01, "oxygen_bond_angstrom": 2.255, "share_of_its_oxygens_on_Si": 0.33, "share_of_its_oxygens_on_Hf": 0.57}, "Tl": {"effective_coordination_number": 2.86, "oxygen_bond_angstrom": 2.601, "share_of_its_oxygens_on_Si": 0.2, "share_of_its_oxygens_on_Hf": 0.8}}, "Si_O_Si_bridges": 45, "oxygens_on_one_Si": 6, "O_O_bonds": 0}, "structure_from_the_learned_potentials": {"cell_angstrom": [10.5, 10.5, 29.0], "elements": "O Si O O Si O O O O O O O Si Si O O Si Si O O Si O O O O O O Si Si O Si Si O Si Si Si O Si O O O Si Si O O O O O Si Si O O Si Si O O O O O O Si O O O O Si O O O O Si O O O O Hf O O Hf O O O O O O O Hf O O O O O O Hf O O O O Hf O O O Hf Hf O O Hf Hf O O O O O O O O Hf O Hf O Hf Hf O Hf O Hf O Hf O Hf Hf O Hf O O Hf O Hf Hf O O Hf O Hf Dy O Dy Dy Dy Dy O O Dy O Tl Tl O O O O O O", "tags": "111010100010011100000100100111111011000101011111000100100001010010110010122222112211112221212122112212111122211111121222122221212111212122211211111111111111111111", "positions_angstrom": [[1.994, 3.508, 9.944], [1.811, 7.965, 12.06], [10.391, 1.891, 10.831], [10.174, 3.996, 5.196], [6.879, 2.336, 13.086], [6.128, 1.006, 5.674], [5.809, 1.392, 10.269], [4.032, 7.667, 8.298], [0.287, 7.834, 7.512], [8.171, 8.088, 7.862], [3.578, 1.069, 11.728], [9.475, 1.37, 5.588], [5.433, 10.312, 6.569], [3.458, 3.483, 9.304], [9.819, 8.5, 9.835], [8.9, 10.269, 11.519], [9.619, 8.668, 8.262], [2.504, 10.096, 6.83], [2.319, 4.42, 5.575], [2.261, 8.677, 6.028], [0.765, 8.012, 5.968], [6.827, 7.132, 9.867], [1.303, 0.606, 6.457], [10.314, 9.224, 5.357], [8.294, 7.664, 11.905], [5.412, 8.695, 6.251], [7.575, 3.194, 5.498], [2.056, 4.978, 12.889], [4.244, 0.926, 10.305], [4.532, 4.222, 10.293], [6.701, 7.317, 11.483], [8.867, 1.285, 10.932], [10.105, 4.255, 9.859], [4.936, 7.294, 6.994], [5.043, 4.6, 11.792], [0.622, 3.344, 10.742], [6.409, 2.52, 7.801], [6.594, 1.3, 8.862], [6.242, 6.45, 7.441], [3.688, 1.88, 9.097], [8.523, 5.543, 8.42], [9.406, 8.738, 11.378], [10.264, 0.127, 6.241], [8.126, 1.3, 9.477], [1.046, 3.836, 12.258], [3.641, 0.272, 14.871], [6.083, 5.84, 11.921], [5.792, 8.434, 12.13], [9.132, 2.937, 5.905], [0.816, 5.0, 5.829], [6.099, 10.469, 8.052], [4.37, 9.791, 10.073], [6.217, 2.586, 6.176], [9.75, 4.507, 8.294], [1.568, 6.364, 12.221], [9.269, 3.171, 7.509], [0.504, 5.069, 7.427], [4.152, 6.164, 6.117], [0.719, 6.55, 5.264], [2.68, 8.578, 13.269], [3.755, 4.588, 6.348], [3.689, 4.873, 12.696], [2.544, 9.824, 8.422], [3.454, 4.271, 7.911], [0.291, 8.566, 12.204], [7.463, 6.754, 8.434], [5.783, 3.354, 12.464], [8.128, 2.179, 12.073], [3.888, 0.28, 6.428], [4.923, 3.544, 5.849], [3.354, 8.757, 9.337], [9.679, 10.195, 7.704], [1.455, 0.766, 19.689], [2.733, 2.366, 21.783], [0.007, 2.358, 21.978], [4.137, 7.608, 22.274], [2.765, 0.609, 23.734], [8.017, 0.61, 23.735], [0.072, 4.142, 18.41], [6.68, 3.999, 19.991], [0.001, 5.854, 21.983], [8.011, 4.109, 23.749], [1.479, 4.048, 19.931], [9.068, 9.63, 17.963], [3.581, 5.298, 17.865], [4.382, 2.273, 18.264], [9.384, 4.105, 22.274], [2.761, 4.106, 23.744], [0.326, 0.603, 23.793], [8.923, 5.533, 17.984], [2.724, 5.852, 21.786], [6.08, 0.973, 13.469], [7.974, 5.852, 21.788], [7.872, 5.697, 19.728], [7.984, 2.368, 21.788], [0.007, 9.353, 21.975], [9.189, 0.591, 20.148], [3.407, 7.598, 20.054], [1.474, 2.357, 23.366], [8.014, 7.606, 23.739], [0.871, 6.145, 18.557], [5.572, 7.612, 23.804], [6.079, 7.346, 17.211], [0.094, 0.557, 18.228], [10.312, 3.974, 16.313], [9.234, 4.099, 20.112], [4.137, 4.109, 22.273], [6.726, 2.36, 23.371], [5.253, 9.357, 21.982], [6.941, 3.024, 17.722], [0.952, 0.49, 16.405], [7.96, 7.585, 16.663], [8.807, 7.606, 19.936], [3.999, 4.149, 20.117], [4.417, 7.62, 16.08], [0.322, 7.606, 23.798], [5.338, 4.178, 18.42], [5.577, 0.609, 23.796], [9.389, 7.604, 22.271], [5.57, 4.109, 23.802], [7.909, 9.513, 19.636], [4.143, 0.611, 22.27], [2.762, 7.605, 23.741], [6.721, 5.858, 23.374], [5.258, 2.361, 21.981], [7.916, 2.38, 19.586], [5.25, 5.86, 21.987], [2.541, 9.429, 19.665], [2.731, 9.356, 21.785], [2.618, 5.751, 19.585], [10.006, 7.616, 17.756], [5.953, 5.251, 16.491], [1.473, 9.353, 23.366], [1.559, 2.682, 17.891], [7.983, 9.356, 21.786], [2.738, 2.395, 19.589], [0.319, 4.104, 23.8], [9.394, 0.605, 22.268], [6.724, 9.357, 23.368], [3.92, 0.528, 20.163], [6.209, 8.904, 18.645], [1.47, 5.853, 23.37], [3.462, 9.74, 17.894], [5.178, 0.276, 18.376], [8.021, 4.135, 16.237], [6.711, 0.747, 19.64], [1.557, 2.661, 15.761], [5.151, 1.766, 15.384], [3.804, 5.467, 15.674], [2.495, 9.266, 15.891], [9.442, 2.284, 18.223], [3.634, 3.289, 15.645], [4.446, 9.961, 12.905], [6.068, 0.345, 16.655], [8.152, 9.886, 15.415], [10.047, 6.344, 14.488], [0.57, 7.836, 16.138], [7.259, 2.941, 14.565], [6.13, 6.187, 18.883], [2.46, 8.132, 10.547], [1.851, 4.991, 14.491], [0.852, 8.95, 18.699]]}, "structure_after_r2SCAN": {"cell_angstrom": [10.5, 10.5, 29.0], "elements": "O Si O O Si O O O O O O O Si Si O O Si Si O O Si O O O O O O Si Si O Si Si O Si Si Si O Si O O O Si Si O O O O O Si Si O O Si Si O O O O O O Si O O O O Si O O O O Si O O O O Hf O O Hf O O O O O O O Hf O O O O O O Hf O O O O Hf O O O Hf Hf O O Hf Hf O O O O O O O O Hf O Hf O Hf Hf O Hf O Hf O Hf O Hf Hf O Hf O O Hf O Hf Hf O O Hf O Hf Dy O Dy Dy Dy Dy O O Dy O Tl Tl O O O O O O", "tags": "111010100010011100000100100111111011000101011111000100100001010010110010122222112211112221212122112212111122211111121222122221212111212122211211111111111111111111", "positions_angstrom": [[1.961, 3.366, 9.822], [1.766, 7.758, 11.948], [10.386, 1.79, 10.767], [10.174, 3.996, 5.196], [6.768, 2.032, 12.907], [6.128, 1.006, 5.674], [5.794, 1.384, 10.262], [4.032, 7.667, 8.298], [0.287, 7.834, 7.512], [8.171, 8.088, 7.862], [3.461, 1.004, 11.628], [9.475, 1.37, 5.588], [5.433, 10.312, 6.569], [3.447, 3.403, 9.248], [9.816, 8.418, 9.823], [8.943, 10.161, 11.492], [9.619, 8.668, 8.262], [2.504, 10.096, 6.83], [2.319, 4.42, 5.575], [2.261, 8.677, 6.028], [0.765, 8.012, 5.968], [6.806, 7.104, 9.853], [1.303, 0.606, 6.457], [10.314, 9.224, 5.357], [8.249, 7.572, 11.899], [5.412, 8.695, 6.251], [7.575, 3.194, 5.498], [2.088, 4.878, 12.742], [4.23, 0.896, 10.257], [4.514, 4.116, 10.252], [6.673, 7.178, 11.468], [8.881, 1.162, 10.866], [10.102, 4.203, 9.853], [4.936, 7.294, 6.994], [5.07, 4.453, 11.737], [0.622, 3.239, 10.675], [6.409, 2.52, 7.801], [6.594, 1.3, 8.862], [6.242, 6.45, 7.441], [3.726, 1.816, 9.0], [8.523, 5.543, 8.42], [9.385, 8.612, 11.363], [10.264, 0.127, 6.241], [8.128, 1.196, 9.424], [1.106, 3.678, 12.182], [3.505, -0.043, 14.737], [6.154, 5.653, 11.845], [5.689, 8.217, 12.12], [9.132, 2.937, 5.905], [0.816, 5.0, 5.829], [6.099, 10.469, 8.052], [4.402, 9.75, 10.066], [6.217, 2.586, 6.176], [9.75, 4.507, 8.294], [1.617, 6.149, 11.858], [9.269, 3.171, 7.509], [0.504, 5.069, 7.427], [4.152, 6.164, 6.117], [0.719, 6.55, 5.264], [2.631, 8.266, 13.2], [3.755, 4.588, 6.348], [3.735, 4.752, 12.652], [2.544, 9.824, 8.422], [3.454, 4.271, 7.911], [0.254, 8.338, 12.186], [7.463, 6.754, 8.434], [5.752, 3.185, 12.412], [8.073, 2.029, 11.96], [3.888, 0.28, 6.428], [4.923, 3.544, 5.849], [3.358, 8.753, 9.317], [9.679, 10.195, 7.704], [1.598, 0.038, 19.384], [2.869, 1.632, 21.431], [0.143, 1.624, 21.626], [4.273, 6.873, 21.921], [2.901, -0.125, 23.382], [8.153, -0.124, 23.382], [0.244, 3.388, 18.018], [6.821, 3.286, 19.673], [0.137, 5.12, 21.63], [8.147, 3.375, 23.397], [1.628, 3.292, 19.547], [9.157, 8.897, 17.644], [3.735, 4.64, 17.567], [4.535, 1.569, 17.808], [9.52, 3.371, 21.921], [2.897, 3.372, 23.392], [0.462, -0.131, 23.441], [9.096, 4.823, 17.647], [2.86, 5.118, 21.434], [5.938, 0.675, 13.193], [8.11, 5.118, 21.436], [8.037, 4.97, 19.39], [8.12, 1.634, 21.436], [0.144, 8.619, 21.622], [9.314, -0.146, 19.806], [3.542, 6.873, 19.714], [1.611, 1.623, 23.013], [8.15, 6.871, 23.386], [1.019, 5.414, 18.198], [5.708, 6.878, 23.451], [6.2, 6.625, 16.867], [0.192, -0.187, 17.972], [10.473, 3.178, 15.941], [9.387, 3.373, 19.756], [4.273, 3.375, 21.921], [6.862, 1.626, 23.018], [5.39, 8.623, 21.629], [7.094, 2.369, 17.387], [0.981, -0.312, 16.136], [8.08, 6.849, 16.316], [8.939, 6.88, 19.596], [4.138, 3.402, 19.762], [4.552, 7.003, 15.782], [0.458, 6.872, 23.446], [5.488, 3.519, 18.106], [5.713, -0.125, 23.444], [9.525, 6.869, 21.918], [5.706, 3.375, 23.45], [8.012, 8.79, 19.3], [4.279, -0.124, 21.917], [2.898, 6.871, 23.388], [6.857, 5.124, 23.021], [5.394, 1.627, 21.628], [8.045, 1.674, 19.239], [5.386, 5.126, 21.635], [2.664, 8.701, 19.328], [2.868, 8.622, 21.433], [2.731, 5.032, 19.247], [10.115, 6.904, 17.459], [6.044, 4.574, 16.192], [1.61, 8.619, 23.013], [1.713, 1.882, 17.537], [8.12, 8.622, 21.434], [2.896, 1.658, 19.21], [0.456, 3.37, 23.447], [9.53, -0.129, 21.916], [6.86, 8.623, 23.015], [4.076, -0.182, 19.795], [6.329, 8.188, 18.294], [1.606, 5.119, 23.017], [3.555, 9.03, 17.56], [5.3, -0.478, 18.001], [8.192, 3.536, 15.945], [6.851, 0.038, 19.232], [1.698, 1.714, 15.408], [5.205, 1.347, 15.289], [3.829, 4.906, 15.369], [2.526, 8.617, 15.578], [9.58, 1.56, 17.901], [3.565, 2.767, 15.256], [4.292, 9.767, 12.719], [6.108, -0.361, 16.246], [8.192, 9.277, 15.12], [9.952, 5.886, 14.202], [0.599, 7.241, 15.839], [7.185, 2.431, 14.422], [6.301, 5.486, 18.569], [2.434, 8.157, 10.504], [1.872, 5.09, 14.306], [0.948, 8.219, 18.438]]}, "notes_on_the_results": {"known_limit": "Where our DFT code holds a lanthanide's 4f shell in the core, it uses pslibrary's PAW files with an added f projector. That projector was set by agreement with VASP, so a repeat in VASP isn't wholly independent. "}, "run_times": ["melt and quench of 2 cells with the learned potential PET-MAD, 64 runs (162 atoms): 2,609 to 7,715 s each on 4 vCPUs (AMD EPYC, Intel Xeon).", "r²SCAN relaxation in our DFT code, 124 runs (162 atoms): 99 to 851 s each on 16 vCPUs (AMD EPYC, Intel Xeon).", "HSE06 single point in our DFT code, 4 runs (162 atoms): 441 to 795 s each on 16 vCPUs (AMD EPYC, Intel Xeon)."]}